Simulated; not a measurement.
{"material": "amorphous SiO₂/largely crystalline HfO₂ with an oxide layer of 75% Ca and 25% Sn", "family": "dipole layers between amorphous silica and largely crystalline hafnia", "design": {"dopant": "Sn", "codopant": "Ca", "share": 75}, "added_cations_1e14_per_cm2": {"Ca": 5.44, "Sn": 1.81}, "method": "Learned potentials made this structure. NEP89 quenched the two films, and PET-MAD relaxed them, and then, with every mass set to 25 u, melted the middle of the stack at 5000 K, held it at 3200 K for 4.5 ps, cooled it to 1400 K in 9 ps and then to 100 K, and relaxed it. r²SCAN at 500 eV (PAW, Γ point, dipole correction) then relaxed it for up to 12 steps, towards 0.12 eV/Å. Atoms tagged 0 stayed where the potentials put them, and those tagged 2 moved as one body. The undoped stacks' and crystalline oxides' values were calculated beforehand in the DFT code, with the same PAW files. A threshold shift is the vacuum step of a blank, which is the same stack with a layer of HfO₂, less this stack's.", "check_against_measurements": "This method missed its check: for six elements, differences between mean shifts were 0.32 V off, where 0.25 was allowed and predicting no change gives 0.44. That supports a large change's direction, and not its size. The other quantities are unchecked. No measured shift was compared for Ca. No measured shift was compared for Sn.", "limits": "There is no silicon channel, gate metal or fixed charge, and the layer was put at the interface by hand. The potentials have no explicit long-range electrostatics. PET-MAD's energies favour large dipoles more than r²SCAN's do, so it probably exaggerates differences between layers. The slab's free faces can set its gap. The melt's height is fixed by an assumed volume for each oxide, which the added thickness mostly repeats.", "note": "This is one small glass. Its step scatters from glass to glass by 0.6 to 1.2 V, depending on the layer, so only the mean of many is a prediction. A state's shares are as the DFT code divides it among the atoms, and another division would give other shares.", "zero_of_the_shifts": "The blank only adds HfO₂ to HfO₂, which should shift nothing, yet its vacuum step lies 0.26 ± 0.05 V from that of the stack with no layer, for an unknown cause. So the zero of these shifts is unsure by about that much, and those from the blank were mostly more negative than the measured ones.", "threshold_shift_of_all_cells_V": {"mean": -0.666, "standard_error": 0.08, "cells": 123, "mean_from_the_stack_with_no_layer": -0.394}, "r2SCAN": {"vacuum_step_hafnia_less_silica_eV": -0.611, "slab_gap_eV": 3.293, "highest_filled_state_shares": {"O": 0.96, "Si": 0.0, "Hf": 0.04, "Ca": 0.0, "Sn": 0.0}, "lowest_empty_state_shares": {"O": 0.51, "Si": 0.0, "Hf": 0.26, "Ca": 0.01, "Sn": 0.22}, "threshold_shift_V": -1.392, "largest_force_left_eV_per_angstrom": 0.11, "dopants": {"Ca": {"effective_coordination_number": 4.49, "oxygen_bond_angstrom": 2.345, "share_of_its_oxygens_on_Si": 0.64, "share_of_its_oxygens_on_Hf": 0.55}, "Sn": {"effective_coordination_number": 4.42, "oxygen_bond_angstrom": 2.008, "share_of_its_oxygens_on_Si": 0.33, "share_of_its_oxygens_on_Hf": 0.67}}, "Si_O_Si_bridges": 41, "oxygens_on_one_Si": 14, "O_O_bonds": 0}, "structure_from_the_learned_potentials": {"cell_angstrom": [10.5, 10.5, 30.0], "elements": "O O Si O Si Si Si O O O O Si O O O O O O O Si O Si O Si O Si Si O O Si O Si O O O O O Si O O Si O Si Si O O Si O O O O Si Si O O O Si O Si O O O O O O O O Si O Si Si O Hf O O Hf O Hf O O Hf O Hf O O O O O Hf Hf O O Hf O O O O Hf O O Hf O O O O O O O Hf Hf O O O O Hf O Hf O Hf Hf O O Hf Hf Hf O O Hf O O Hf O Hf O O O O Hf O Hf O O O O Ca O Ca Ca O O Sn O Ca Sn O Ca O Ca O O O O", "tags": "011100011011011010010101011011011011110001000101111110110001100010011101221111111222212112211211212112111122122121222221122211212222211122112121111111111111111111", "positions_angstrom": [[1.367, 3.552, 9.489], [0.658, 4.907, 11.734], [6.895, 4.777, 10.075], [5.885, 5.311, 11.336], [2.68, 0.043, 7.694], [1.785, 3.06, 7.993], [7.221, 2.867, 6.378], [1.931, 9.109, 14.682], [8.905, 9.656, 11.462], [1.906, 1.447, 7.926], [4.112, 0.64, 11.532], [3.151, 10.175, 14.423], [5.672, 4.278, 9.081], [0.847, 9.327, 12.336], [5.896, 0.778, 17.105], [3.459, 10.0, 9.04], [4.378, 5.469, 13.442], [0.466, 3.497, 7.068], [2.461, 7.602, 9.019], [0.848, 2.439, 16.554], [6.526, 1.433, 5.976], [0.746, 8.514, 13.75], [8.234, 2.994, 7.73], [7.444, 10.189, 11.0], [9.153, 5.465, 7.0], [4.641, 9.662, 11.977], [7.858, 2.6, 12.114], [6.089, 9.77, 7.21], [7.308, 1.23, 11.399], [3.352, 1.843, 12.3], [8.081, 5.749, 9.318], [10.285, 8.882, 11.165], [0.312, 3.286, 15.273], [5.876, 3.805, 6.591], [3.679, 0.079, 15.836], [10.067, 7.284, 11.252], [6.206, 9.415, 11.721], [1.776, 4.008, 10.983], [10.291, 7.312, 8.313], [7.688, 7.738, 7.788], [4.943, 3.433, 7.901], [6.93, 3.117, 13.423], [8.811, 6.591, 8.121], [9.366, 3.856, 6.848], [3.839, 0.305, 6.546], [3.821, 8.51, 11.174], [5.399, 0.698, 6.943], [3.205, 4.805, 11.026], [7.214, 8.524, 14.316], [4.268, 9.42, 13.528], [9.891, 9.149, 14.362], [10.272, 6.122, 12.394], [6.438, 2.344, 14.827], [5.242, 8.067, 9.0], [7.746, 3.661, 10.868], [0.546, 0.872, 16.204], [3.756, 8.474, 9.572], [8.5, 3.417, 5.458], [6.584, 8.789, 8.378], [1.986, 2.554, 11.754], [0.752, 6.916, 13.528], [1.533, 9.385, 7.397], [3.312, 3.668, 7.691], [7.314, 9.8, 9.427], [2.69, 1.061, 13.623], [0.505, 9.265, 9.79], [5.182, 1.82, 8.133], [8.568, 8.668, 15.194], [7.002, 5.195, 15.558], [4.489, 4.697, 12.055], [1.046, 8.33, 8.576], [9.29, 2.445, 12.771], [8.48, 9.694, 23.008], [4.982, 0.63, 24.535], [3.237, 8.094, 18.552], [4.97, 7.296, 17.781], [2.1, 1.987, 20.392], [4.085, 1.637, 17.181], [6.757, 0.446, 19.612], [4.801, 9.536, 20.905], [0.112, 2.252, 19.935], [10.227, 5.562, 22.726], [1.475, 4.443, 23.012], [3.23, 0.306, 22.723], [3.228, 5.554, 22.717], [7.549, 2.636, 16.003], [10.23, 0.311, 22.715], [8.697, 2.084, 20.26], [3.425, 3.609, 20.165], [6.73, 7.03, 24.108], [1.478, 0.628, 24.536], [0.169, 2.79, 18.011], [6.692, 8.964, 20.191], [1.475, 3.07, 24.486], [8.068, 7.213, 20.085], [8.518, 9.608, 20.947], [4.974, 3.072, 24.49], [10.319, 9.075, 20.261], [3.227, 3.028, 22.53], [10.01, 8.515, 18.379], [6.705, 2.233, 20.443], [8.477, 5.882, 24.542], [5.304, 7.121, 20.07], [8.501, 4.762, 20.936], [4.274, 3.226, 18.392], [4.492, 5.547, 16.866], [10.228, 8.285, 22.529], [6.728, 8.283, 22.525], [6.75, 5.537, 20.117], [10.229, 7.032, 24.114], [4.979, 5.88, 24.531], [5.218, 4.385, 20.936], [10.23, 3.035, 22.528], [5.078, 3.006, 15.558], [3.23, 7.027, 24.104], [3.229, 8.279, 22.521], [10.23, 1.778, 24.11], [6.73, 0.311, 22.718], [6.73, 1.776, 24.113], [3.331, 0.391, 20.362], [3.145, 0.405, 18.417], [8.48, 0.628, 24.536], [1.479, 9.693, 23.007], [3.229, 1.777, 24.114], [8.52, 7.241, 17.946], [3.108, 5.555, 19.819], [8.478, 8.324, 24.481], [3.093, 7.384, 20.387], [4.978, 8.322, 24.479], [8.481, 3.07, 24.483], [4.978, 4.439, 23.011], [6.73, 5.558, 22.72], [8.479, 4.445, 23.013], [1.771, 9.557, 20.893], [6.184, 0.825, 14.337], [9.577, 5.646, 18.416], [1.481, 8.322, 24.48], [4.98, 9.693, 23.007], [4.678, 1.841, 20.652], [6.138, 4.303, 17.031], [1.481, 5.881, 24.537], [0.122, 0.337, 19.326], [6.724, 3.032, 22.532], [6.842, 3.628, 18.963], [0.222, 1.335, 13.925], [6.712, 8.525, 18.219], [8.875, 4.206, 14.775], [8.18, 1.052, 17.782], [1.047, 4.199, 20.692], [8.144, 9.888, 16.197], [10.219, 5.634, 20.27], [8.902, 5.714, 13.072], [3.312, 4.528, 15.271], [6.103, 9.852, 15.7], [2.457, 2.727, 16.492], [6.567, 6.395, 13.772], [0.934, 7.199, 20.404], [1.443, 9.716, 17.437], [4.413, 3.056, 12.444], [5.081, 8.228, 16.063], [6.701, 5.993, 18.12], [8.937, 7.314, 15.972]]}, "structure_after_r2SCAN": {"cell_angstrom": [10.5, 10.5, 30.0], "elements": "O O Si O Si Si Si O O O O Si O O O O O O O Si O Si O Si O Si Si O O Si O Si O O O O O Si O O Si O Si Si O O Si O O O O Si Si O O O Si O Si O O O O O O O O Si O Si Si O Hf O O Hf O Hf O O Hf O Hf O O O O O Hf Hf O O Hf O O O O Hf O O Hf O O O O O O O Hf Hf O O O O Hf O Hf O Hf Hf O O Hf Hf Hf O O Hf O O Hf O Hf O O O O Hf O Hf O O O O Ca O Ca Ca O O Sn O Ca Sn O Ca O Ca O O O O", "tags": "011100011011011010010101011011011011110001000101111110110001100010011101221111111222212112211211212112111122122121222221122211212222211122112121111111111111111111", "positions_angstrom": [[1.367, 3.552, 9.489], [0.765, 4.84, 11.752], [6.935, 4.737, 10.072], [5.965, 5.258, 11.341], [2.68, 0.043, 7.694], [1.785, 3.06, 7.993], [7.221, 2.867, 6.378], [2.172, 9.037, 14.64], [8.977, 9.57, 11.474], [1.906, 1.447, 7.926], [4.256, 0.612, 11.533], [3.366, 10.143, 14.442], [5.672, 4.278, 9.081], [1.031, 9.279, 12.271], [6.279, 0.707, 17.09], [3.459, 10.0, 9.04], [4.557, 5.432, 13.499], [0.466, 3.497, 7.068], [2.461, 7.602, 9.019], [1.22, 2.316, 16.609], [6.526, 1.433, 5.976], [0.984, 8.481, 13.697], [8.234, 2.994, 7.73], [7.537, 10.14, 11.0], [9.153, 5.465, 7.0], [4.759, 9.622, 11.971], [8.023, 2.558, 12.06], [6.089, 9.77, 7.21], [7.454, 1.19, 11.365], [3.484, 1.804, 12.314], [8.081, 5.749, 9.318], [10.378, 8.843, 11.186], [0.542, 3.11, 15.361], [5.876, 3.805, 6.591], [3.946, -0.002, 15.85], [10.211, 7.237, 11.224], [6.318, 9.356, 11.727], [1.876, 3.95, 10.988], [10.291, 7.312, 8.313], [7.688, 7.738, 7.788], [4.943, 3.433, 7.901], [7.105, 3.07, 13.364], [8.811, 6.591, 8.121], [9.366, 3.856, 6.848], [3.839, 0.305, 6.546], [3.874, 8.513, 11.171], [5.399, 0.698, 6.943], [3.298, 4.762, 11.078], [7.538, 8.455, 14.332], [4.462, 9.385, 13.531], [10.148, 9.177, 14.279], [10.427, 6.099, 12.378], [6.722, 2.27, 14.772], [5.242, 8.067, 9.0], [7.838, 3.622, 10.818], [0.958, 0.744, 16.246], [3.756, 8.474, 9.572], [8.5, 3.417, 5.458], [6.584, 8.789, 8.378], [2.129, 2.48, 11.706], [0.935, 6.885, 13.481], [1.533, 9.385, 7.397], [3.312, 3.668, 7.691], [7.314, 9.8, 9.427], [2.856, 1.01, 13.642], [0.505, 9.265, 9.79], [5.182, 1.82, 8.133], [8.898, 8.648, 15.187], [7.452, 5.098, 15.561], [4.594, 4.662, 12.106], [1.046, 8.33, 8.576], [9.459, 2.389, 12.729], [9.316, 9.553, 23.027], [5.818, 0.489, 24.555], [4.021, 8.004, 18.693], [5.684, 7.178, 17.873], [2.844, 1.795, 20.5], [4.491, 1.586, 17.164], [7.561, 0.298, 19.559], [5.622, 9.418, 20.925], [0.815, 2.032, 20.052], [11.063, 5.421, 22.746], [2.311, 4.302, 23.031], [4.066, 0.165, 22.743], [4.064, 5.412, 22.737], [7.917, 2.518, 15.872], [11.066, 0.17, 22.735], [9.458, 1.881, 20.574], [4.164, 3.446, 20.228], [7.566, 6.888, 24.128], [2.314, 0.487, 24.556], [0.606, 2.588, 18.116], [7.488, 8.836, 20.2], [2.311, 2.929, 24.506], [8.821, 7.058, 20.053], [9.315, 9.427, 20.972], [5.81, 2.931, 24.51], [11.101, 8.876, 20.299], [4.063, 2.887, 22.549], [10.718, 8.367, 18.395], [7.477, 2.057, 20.476], [9.313, 5.741, 24.562], [6.096, 6.97, 20.136], [9.324, 4.637, 20.916], [4.881, 3.127, 18.375], [5.104, 5.464, 16.974], [11.064, 8.144, 22.549], [7.564, 8.142, 22.545], [7.525, 5.382, 20.143], [11.065, 6.891, 24.134], [5.815, 5.739, 24.551], [6.025, 4.204, 20.94], [11.066, 2.894, 22.548], [5.438, 2.954, 15.576], [4.066, 6.886, 24.124], [4.065, 8.138, 22.54], [11.066, 1.637, 24.129], [7.566, 0.17, 22.738], [7.566, 1.635, 24.133], [4.088, 0.219, 20.358], [3.704, 0.32, 18.442], [9.316, 0.487, 24.555], [2.315, 9.552, 23.027], [4.065, 1.636, 24.134], [9.239, 7.1, 17.957], [3.905, 5.412, 19.904], [9.314, 8.183, 24.501], [3.882, 7.238, 20.488], [5.814, 8.18, 24.499], [9.317, 2.929, 24.503], [5.814, 4.298, 23.03], [7.566, 5.417, 22.739], [9.315, 4.304, 23.033], [2.585, 9.343, 20.928], [6.429, 0.752, 14.306], [10.377, 5.521, 18.329], [2.317, 8.181, 24.5], [5.816, 9.552, 23.027], [5.438, 1.681, 20.607], [6.694, 4.157, 17.076], [2.317, 5.74, 24.557], [0.919, 0.146, 19.417], [7.56, 2.89, 22.552], [7.595, 3.35, 18.914], [0.346, 1.217, 14.009], [7.437, 8.358, 18.224], [9.206, 4.089, 14.634], [8.653, 1.07, 17.656], [1.844, 4.009, 20.639], [8.499, 9.914, 16.122], [11.041, 5.425, 20.168], [9.06, 5.702, 13.057], [3.749, 4.546, 15.473], [6.453, 9.799, 15.685], [2.816, 2.686, 16.535], [6.815, 6.323, 13.854], [1.693, 7.015, 20.403], [2.008, 9.65, 17.47], [4.527, 3.026, 12.486], [5.543, 8.147, 16.158], [7.414, 5.789, 18.156], [9.389, 7.339, 15.962]]}, "run_times": ["melt and quench of 2 cells with the learned potential PET-MAD, 64 runs (162 atoms): 1,901 to 6,134 s each on 4 vCPUs (AMD EPYC, Intel Xeon).", "r²SCAN relaxation, 128 runs (162 atoms): 123 to 1,045 s each on 16 vCPUs (AMD EPYC, Intel Xeon).", "HSE06 single point, 4 runs (162 atoms): 644 to 1,051 s each on 16 vCPUs (Intel Xeon)."]}